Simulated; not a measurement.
{"material": "amorphous Ti₀.₈Sc₀.₂O₁.₃₈N₀.₃₅ on GaN", "family": "amorphous insulators on GaN and silicon carbide", "design": {"channel": "GaN", "host": "Ti", "guest": "Sc", "share": 0.2, "nitrogen": 0.2}, "what": "one cell of amorphous Ti₀.₈Sc₀.₂O₁.₃₈N₀.₃₅", "formula": "Sc8Ti32N14O55", "method": "Quenched from the melt with the learned potential PET-MAD, which also gave the vibrations, and relaxed with its cell in r²SCAN (our DFT code). The gap with vibrations is from one snapshot, so its difference from the gap at rest is noisy. A gap is at Γ. It passes over one filled level for every 20 anions, and up to as many empty ones that are spread over fewer than ten atoms. The optical permittivity is from r²SCAN in VASP.", "check_against_measurements": {"summary": "Barriers for holes were compared with 18 photoemission values from three groups, mostly of simple oxides on GaN. A change of insulator within one group's values was 0.63 eV off, against 1.03 eV for predicting no change, but among the metal oxides alone it was hardly better than predicting no change. Barriers for electrons failed the same check (1.6 eV off, no better than no change), and oxynitrides, the interface's own dipole and the other properties are unchecked.", "properties": {"barrier for holes": {"bar": "missed, with an error in a change of 0.63 eV, where 0.5 was allowed and predicting no change gives 1.03", "least_change_taken_as_resolved": "0.65 eV"}}, "failed": {"barrier for electrons": "an error in a change of 1.63 eV, against a bar of 0.50 and 1.60 for predicting no change"}}, "known_limit": "Against 12 measured cases on GaN and SiC, ten of this method's conduction edges were within about 0.8 eV, as often high as low. MgO's was about 3 eV too low, and that of an oxide of Al and Ti 1.5 eV too high. So a change in the barrier for electrons between insulators was no better than predicting none.", "caveats": ["By our own rule, a cell is partly crystallised if its cations' strongest Bragg peak is over half a perfect crystal's. Glassy ones have 0.15 to 0.4 of it, and some lie between.", "The hybrid's gaps of these glasses can miss those of real films by about 2 eV either way. Silica's is 9.9 eV against a measured 8.9 (Afanas'ev and Stesmans, 2000), and MgO's barriers on GaN are 2.3 eV for holes and 0.1 for electrons, against a measured 1.2 and 2.8 (Supardan and colleagues, 2019)."], "quench_ps": 13.8, "partly_crystallised": false, "gap_ev": {"r2scan": 2.525, "hse06": 3.482, "dielectric_dependent_pbe0": 3.619, "dielectric_dependent_pbe0_with_vibrations": 3.707}, "cations": {"Sc": {"anions_around": 6.375, "median_bond_angstrom": 2.154}, "Ti": {"anions_around": 5.562, "median_bond_angstrom": 1.951}}, "largest_force_left_ev_angstrom": 0.031, "structure_from_learned_potential": {"lattice_angstrom": [[10.929, 0.0, 0.0], [0.0, 10.929, 0.0], [0.0, 0.0, 10.929]], "sites_fractional": [["Sc", 0.8601, 0.0935, 0.6056], ["O", 0.2402, 0.7733, 0.3942], ["Ti", 0.6417, 0.279, 0.6438], ["O", 0.1522, 0.5727, 0.857], ["O", 0.3927, 0.4884, 0.2323], ["O", 0.2867, 0.0962, 0.9447], ["O", 0.7753, 0.6765, 0.0896], ["O", 0.7103, 0.2998, 0.8022], ["O", 0.6539, 0.9281, 0.4474], ["Sc", 0.3358, 0.3416, 0.6767], ["O", 0.2412, 0.3306, 0.8415], ["O", 0.1101, 0.1315, 0.4401], ["O", 0.0805, 0.3625, 0.2426], ["O", 0.4286, 0.4115, 0.9694], ["Ti", 0.6506, 0.6338, 0.9621], ["Ti", 0.5059, 0.4644, 0.1025], ["O", 0.4288, 0.0503, 0.4341], ["O", 0.9201, 0.8503, 0.9533], ["Ti", 0.7867, 0.6664, 0.7107], ["Ti", 0.8171, 0.4107, 0.8906], ["Ti", 0.2857, 0.1401, 0.4256], ["O", 0.8536, 0.0877, 0.4103], ["O", 0.2944, 0.2471, 0.1252], ["O", 0.4153, 0.9213, 0.0571], ["O", 0.8352, 0.8921, 0.2242], ["O", 0.9907, 0.6885, 0.4563], ["O", 0.9326, 0.751, 0.7252], ["Ti", 0.6, 0.7515, 0.4509], ["O", 0.8681, 0.5318, 0.6232], ["Ti", 0.9608, 0.2696, 0.1096], ["O", 0.8296, 0.3529, 0.214], ["O", 0.5936, 0.9239, 0.2021], ["N", 0.3384, 0.5473, 0.7039], ["O", 0.6859, 0.4417, 0.4035], ["Ti", 0.4919, 0.566, 0.6118], ["Ti", 0.2657, 0.9284, 0.9306], ["Ti", 0.1102, 0.4226, 0.9399], ["O", 0.3248, 0.7481, 0.1917], ["O", 0.5653, 0.3369, 0.2201], ["O", 0.0881, 0.2497, 0.0026], ["O", 0.8022, 0.285, 0.5768], ["Ti", 0.7898, 0.8525, 0.0515], ["O", 0.9614, 0.3902, 0.7957], ["Ti", 0.5528, 0.0361, 0.5397], ["Ti", 0.3693, 0.2526, 0.9239], ["N", 0.4479, 0.7284, 0.5204], ["N", 0.9463, 0.4496, 0.0215], ["O", 0.8683, 0.0314, 0.785], ["N", 0.9614, 0.6012, 0.2345], ["Ti", 0.1725, 0.5737, 0.6918], ["Sc", 0.333, 0.825, 0.6385], ["N", 0.6818, 0.4519, 0.0435], ["Ti", 0.2533, 0.3877, 0.2119], ["Ti", 0.9213, 0.7454, 0.3128], ["Sc", 0.5007, 0.3686, 0.3982], ["N", 0.491, 0.6281, 0.0508], ["O", 0.2033, 0.4673, 0.0658], ["Ti", 0.6807, 0.2749, 0.1139], ["Ti", 0.9651, 0.3722, 0.6255], ["O", 0.5639, 0.0086, 0.8655], ["Ti", 0.7158, 0.9929, 0.2912], ["N", 0.0149, 0.1225, 0.1826], ["O", 0.2816, 0.1855, 0.5933], ["Ti", 0.7894, 0.5539, 0.469], ["Ti", 0.5514, 0.8423, 0.8116], ["N", 0.6224, 0.8133, 0.9824], ["N", 0.3597, 0.8069, 0.8355], ["O", 0.7651, 0.6984, 0.3704], ["Ti", 0.9686, 0.8945, 0.7979], ["Ti", 0.0077, 0.0534, 0.337], ["O", 0.9298, 0.4172, 0.4406], ["O", 0.3272, 0.2866, 0.3652], ["Sc", 0.1376, 0.0758, 0.6445], ["O", 0.6031, 0.211, 0.4722], ["O", 0.2438, 0.0413, 0.2651], ["O", 0.6696, 0.1036, 0.6651], ["Ti", 0.4858, 0.7763, 0.1405], ["Sc", 0.7754, 0.2776, 0.3854], ["Ti", 0.0477, 0.4975, 0.341], ["Sc", 0.372, 0.6168, 0.8848], ["Ti", 0.0966, 0.8294, 0.5014], ["Ti", 0.178, 0.1098, 0.1038], ["O", 0.2261, 0.9455, 0.55], ["O", 0.6933, 0.8147, 0.7316], ["N", 0.7721, 0.5697, 0.8479], ["O", 0.7095, 0.15, 0.2405], ["Ti", 0.2089, 0.8772, 0.2375], ["O", 0.4856, 0.9376, 0.6546], ["N", 0.1689, 0.9276, 0.0736], ["Ti", 0.5617, 0.0045, 0.0337], ["N", 0.6643, 0.63, 0.5675], ["N", 0.5193, 0.3929, 0.6118], ["O", 0.1251, 0.4321, 0.6096], ["O", 0.5421, 0.6447, 0.8098], ["Sc", 0.724, 0.1189, 0.8641], ["O", 0.0033, 0.2042, 0.6446], ["O", 0.1323, 0.9513, 0.803], ["O", 0.9938, 0.9498, 0.5885], ["O", 0.2063, 0.537, 0.347], ["Ti", 0.3542, 0.6517, 0.3592], ["O", 0.5246, 0.7059, 0.2997], ["O", 0.4491, 0.2352, 0.7861], ["Ti", 0.8413, 0.516, 0.1321], ["O", 0.7406, 0.0129, 0.0248], ["O", 0.821, 0.2386, 0.0015], ["O", 0.4178, 0.5214, 0.4569], ["O", 0.1685, 0.7266, 0.6236], ["O", 0.5641, 0.1811, 0.0236], ["N", 0.0504, 0.8818, 0.329]]}, "structure_after_r2scan": {"lattice_angstrom": [[11.081, -0.024, -0.172], [-0.024, 10.71, 0.025], [-0.172, 0.025, 11.074]], "sites_fractional": [["Sc", 0.8629, 0.0884, 0.6032], ["O", 0.2397, 0.7711, 0.3982], ["Ti", 0.6518, 0.2792, 0.6336], ["O", 0.1607, 0.5779, 0.8561], ["O", 0.3939, 0.4883, 0.2311], ["O", 0.276, 0.0965, 0.95], ["O", 0.7769, 0.6782, 0.0931], ["O", 0.7151, 0.302, 0.7944], ["O", 0.6504, 0.9286, 0.4473], ["Sc", 0.3417, 0.3334, 0.6842], ["O", 0.2281, 0.3371, 0.8385], ["O", 0.1068, 0.1338, 0.4327], ["O", 0.0789, 0.3625, 0.2459], ["O", 0.4185, 0.4223, 0.9741], ["Ti", 0.651, 0.637, 0.9611], ["Ti", 0.5053, 0.4699, 0.1042], ["O", 0.4239, 0.0506, 0.4365], ["O", 0.9257, 0.8501, 0.9605], ["Ti", 0.7836, 0.6668, 0.7094], ["Ti", 0.8191, 0.4125, 0.8869], ["Ti", 0.2801, 0.139, 0.4273], ["O", 0.8535, 0.0844, 0.4098], ["O", 0.2885, 0.2481, 0.1258], ["O", 0.4217, 0.9176, 0.0502], ["O", 0.8352, 0.8935, 0.2278], ["O", 0.9961, 0.6849, 0.4575], ["O", 0.9262, 0.757, 0.7271], ["Ti", 0.5983, 0.7496, 0.4591], ["O", 0.865, 0.5315, 0.6245], ["Ti", 0.9602, 0.2678, 0.1062], ["O", 0.8319, 0.3512, 0.21], ["O", 0.5979, 0.9221, 0.196], ["N", 0.342, 0.5419, 0.7017], ["O", 0.6855, 0.4371, 0.4023], ["Ti", 0.49, 0.5575, 0.6079], ["Ti", 0.2677, 0.9265, 0.9322], ["Ti", 0.1019, 0.4302, 0.9399], ["O", 0.3284, 0.7511, 0.2023], ["O", 0.5677, 0.3383, 0.2163], ["O", 0.0843, 0.2538, 0.0026], ["O", 0.8084, 0.2813, 0.5715], ["Ti", 0.7956, 0.8548, 0.0523], ["O", 0.9622, 0.3948, 0.7973], ["Ti", 0.5521, 0.037, 0.5363], ["Ti", 0.3448, 0.2625, 0.9336], ["N", 0.4465, 0.7265, 0.5211], ["N", 0.9457, 0.4567, 0.0209], ["O", 0.8695, 0.0289, 0.7824], ["N", 0.959, 0.5971, 0.2421], ["Ti", 0.1778, 0.5718, 0.6925], ["Sc", 0.3356, 0.8263, 0.6363], ["N", 0.6798, 0.4526, 0.0415], ["Ti", 0.2491, 0.3957, 0.2132], ["Ti", 0.9199, 0.7436, 0.3175], ["Sc", 0.5009, 0.3603, 0.3896], ["N", 0.4942, 0.6382, 0.0543], ["O", 0.1965, 0.4718, 0.0689], ["Ti", 0.6818, 0.2791, 0.1107], ["Ti", 0.9638, 0.3726, 0.6267], ["O", 0.5698, 0.0114, 0.8617], ["Ti", 0.7167, 0.9916, 0.2946], ["N", 0.0158, 0.1191, 0.1785], ["O", 0.2771, 0.1869, 0.5923], ["Ti", 0.7877, 0.5514, 0.4702], ["Ti", 0.5532, 0.8418, 0.8056], ["N", 0.6373, 0.8155, 0.97], ["N", 0.3633, 0.8103, 0.8322], ["O", 0.7684, 0.7032, 0.3821], ["Ti", 0.9705, 0.8942, 0.8091], ["Ti", 0.0031, 0.0521, 0.3336], ["O", 0.9261, 0.416, 0.4407], ["O", 0.3257, 0.2838, 0.362], ["Sc", 0.1375, 0.0738, 0.6466], ["O", 0.6084, 0.2074, 0.4649], ["O", 0.2434, 0.0391, 0.2651], ["O", 0.6706, 0.1051, 0.6625], ["Ti", 0.483, 0.7799, 0.1506], ["Sc", 0.7787, 0.2762, 0.3801], ["Ti", 0.0494, 0.4938, 0.3486], ["Sc", 0.3743, 0.6156, 0.8833], ["Ti", 0.098, 0.8295, 0.5012], ["Ti", 0.1784, 0.1078, 0.1055], ["O", 0.2261, 0.9484, 0.5493], ["O", 0.6846, 0.8122, 0.7151], ["N", 0.771, 0.5748, 0.8495], ["O", 0.7126, 0.1484, 0.2392], ["Ti", 0.2063, 0.8736, 0.2421], ["O", 0.4854, 0.941, 0.653], ["N", 0.1758, 0.9198, 0.0746], ["Ti", 0.5686, 0.0032, 0.0279], ["N", 0.66, 0.6189, 0.5673], ["N", 0.5164, 0.3796, 0.6126], ["O", 0.1158, 0.4397, 0.6015], ["O", 0.5412, 0.6446, 0.8142], ["Sc", 0.7274, 0.1188, 0.8609], ["O", 0.0051, 0.2027, 0.645], ["O", 0.132, 0.9518, 0.8046], ["O", 0.9977, 0.9502, 0.5815], ["O", 0.2097, 0.5345, 0.3433], ["Ti", 0.3562, 0.6519, 0.3634], ["O", 0.527, 0.7045, 0.3082], ["O", 0.4322, 0.2339, 0.809], ["Ti", 0.8421, 0.5171, 0.1304], ["O", 0.7462, 0.0167, 0.0237], ["O", 0.8206, 0.2418, 0.9978], ["O", 0.423, 0.514, 0.4538], ["O", 0.1701, 0.7278, 0.6274], ["O", 0.57, 0.179, 0.0259], ["N", 0.0504, 0.8799, 0.329]]}, "run_times": ["r²SCAN and HSE06 on the channel's crystal in our DFT code (4 atoms): 11 s on 16 vCPUs (Intel Xeon).", "melt, quench and vibrations of the glass with PET-MAD, 6 runs (109 atoms): 1,769 to 2,134 s each on 4 vCPUs (AMD EPYC).", "r²SCAN relaxation of the glass in our DFT code, 6 runs (109 atoms): 274 to 706 s each on 16 vCPUs (Intel Xeon).", "levels of the glass in our DFT code, once with HSE06 and twice with dielectric-dependent PBE0, 6 runs (109 atoms): 483 to 839 s each on 16 vCPUs (Intel Xeon).", "melt and quench of the insulator on the channel with PET-MAD, 10 runs (288 atoms): 1,456 to 1,763 s each on 16 vCPUs (AMD EPYC).", "r²SCAN relaxation of the stack in our DFT code, 10 runs (378 atoms): 336 to 962 s each on 16 vCPUs (AMD EPYC, Intel Xeon)."]}